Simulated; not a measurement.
{"formula": "Sc3Ni2Ag3", "space_group": "P-62m", "property": "electric field gradients and quadrupole couplings", "method": {"name": "r²SCAN", "program": "our DFT code", "known_error": "In our tests on 74 crystals, 83 quadrupole couplings of various elements lay typically 10% from the measured ones, and within 25% four times in five, though small ones can be far off."}, "notes": ["The gradients are for atoms at rest. Vzz is the tensor's principal value of largest size. A coupling is the size of eQVzz/h, for the isotope's tabulated quadrupole moment Q (Stone, IAEA, INDC(NDS)-0833, 2021).", "The gradient at Ni is less sure than the known error says. In our repeats of gradients over 0.3 × 10²¹ V/m² that passed our other checks, our DFT code's and VASP's sizes differed by over a quarter at 17 of 48 sites of Ni and 12 of 44 of Ir, against 4% of all others."], "caution": "Some of these results are doubtful; see the notes after them.", "values": {"sites": {"Sc": {"Vzz_1e21_V_per_m2": 1.98, "asymmetry": 0.31, "Vzz_axis": "at right angles to c", "isotope": "45Sc", "quadrupole_coupling_size_MHz": 10.5, "highest_NQR_line_MHz": 2.23}, "Ni": {"Vzz_1e21_V_per_m2": 5.02, "asymmetry": 0.0, "isotope": "61Ni", "quadrupole_coupling_size_MHz": 19.7, "highest_NQR_line_MHz": 9.83}, "Ag": {"Vzz_1e21_V_per_m2": 10.2, "asymmetry": 0.2}}}, "structure": {"cell": {"a": 7.045, "c": 3.223}, "sites": [["Sc", "3f", 0.4212, 0, 0], ["Ni", "2d", "1/3", "2/3", 0.5], ["Ag", "3g", 0.7683, 0, 0.5]], "relaxed_in": "r²SCAN", "starting_structure": "a calculated one from the Alexandria database"}, "ground_state": {"method": "r²SCAN", "program": "our DFT code", "energy_above_hull_meV_per_atom": 36, "magnetic_order": "none"}, "notes_on_the_results": {"notes": ["At Ni and Ag, a coarser mesh of k-points may change the gradient by up to a quarter, or by 0.04 × 10²¹ V/m² where it is small."]}, "run_times": {"this_property": ["Our DFT code, r²SCAN single point with electric field gradients (8 atoms, 3,600 k-points): 25 s on 16 vCPUs (AMD EPYC).", "Our DFT code, r²SCAN single point with electric field gradients (8 atoms, 1,620 k-points): 42 s on 4 vCPUs (AMD EPYC).", "Together these used 9.5 vCPU-minutes."]}}